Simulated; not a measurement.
{"formula": "FeRuRhSi", "space_group": "F-43m", "property": "Bader charges", "method": {"name": "r²SCAN, with Bader's analysis of the density", "program": "our DFT code", "known_error": "In our tests on over 100 crystals, our DFT code's and VASP's mean charges of an element differed by 0.01 e in the median, and by about 0.3 e at most, in perchlorates, where our DFT code's match a calculation with all the electrons."}, "notes": ["A Bader charge is not an oxidation state: in a salt it's usually smaller, and in an alloy it also counts how the atoms share the space.", "Our own script averages the atoms' charges, and gives any maximum of the density on a bond between two like atoms of a non-metal or metalloid to those atoms.", "Electrons between the atoms, as in an electride, count as an atom's unless the density has a maximum there.", "The remaining notes are on the crystal's structure and ground state.", "r²SCAN puts the magnetic metals Cr, Fe and Co too low in energy beside many of their compounds, so one that has been made can seem unstable, most of all where that element is among its competing phases.", "r²SCAN can give a metal moments that are too large, or that the real one lacks, and can choose the wrong order."], "caution": "The crystal's structure or ground state is in some doubt; see the notes after the results.", "values": {"mean_charges_e": {"Fe": 0.74, "Ru": -0.59, "Rh": -0.71, "Si": 0.56}, "mean_basin_volumes_Å3": {"Fe": 9.3, "Ru": 15.5, "Rh": 15.4, "Si": 10.9}}, "structure": {"cell": {"a": 5.894}, "sites": [["Fe", "4a", 0, 0, 0], ["Ru", "4c", 0.25, 0.25, 0.25], ["Rh", "4d", 0.75, 0.75, 0.75], ["Si", "4b", 0.5, 0.5, 0.5]], "relaxed_in": "r²SCAN", "starting_structure": "a calculated one from the Alexandria database"}, "ground_state": {"method": "r²SCAN", "program": "our DFT code", "energy_above_hull_meV_per_atom": 15, "magnetic_order": "ferromagnetic"}, "notes_on_the_results": {"notes": ["The remaining notes are on the crystal's structure and ground state.", "The ground state leaves out spin–orbit coupling, which is strong on Ru, and can change or remove the moments, and with them the order and any gap."]}, "run_times": {"this_property": ["Our DFT code, r²SCAN single point with Bader charges (4 atoms, 16×16×16 k-mesh, spin-polarised): 45 s on 4 vCPUs (AMD EPYC)."]}}